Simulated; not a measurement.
{"formula": "Fe6Ti4O15", "space_group": "P-1", "property": "magnetic ground state among collinear orders", "method": {"name": "r²SCAN+U (U = 2.5 eV on Fe and 1.4 eV on Ti)", "program": "dft", "known_error": "On oxides and halides with a U in our tests, it told rightly whether a magnet has a net moment or is an antiferromagnet in 158 of 184, missed measured ordered moments by 0.3 μB on average, and gave an order to 10 of 11 that really have none. Its competing phases and elements may have used any of our builds. Put on one zero, their energies agreed within 0.13 meV per atom in nine of ten, but about one magnetic run in fifty ended in another state."}, "notes": ["The moments are spins alone, and a site's is that within a sphere whose radius is about 0.4 of its atom's shortest bond.", "A label such as Fe1 counts that element's sites, in the structure's order.", "In our tests on oxides, the gap in r²SCAN with a U missed measured ones by 0.5 eV on average, and was about as often too wide as too narrow."], "caution": "Some of these results are doubtful; see the notes after them.", "structure": {"cell": {"a": 7.466, "b": 8.829, "c": 9.115, "alpha": 80.38, "beta": 71.73, "gamma": 67.22}, "sites": [["Fe", "2i", 0.033, 0.1627, 0.4767], ["Fe", "2i", 0.161, 0.2408, 0.7271], ["Fe", "2i", 0.2436, 0.5553, 0.6726], ["Fe", "2i", 0.3419, 0.7559, 0.2726], ["Fe", "2i", 0.3602, 0.6453, 0.9272], ["Fe", "2i", 0.4373, 0.9582, 0.8721], ["Ti", "2i", 0.0701, 0.0392, 0.1272], ["Ti", "2i", 0.1382, 0.3563, 0.0757], ["Ti", "2i", 0.2613, 0.4417, 0.3241], ["Ti", "2i", 0.4611, 0.8414, 0.5219], ["O", "2i", 0.0109, 0.2152, 0.2468], ["O", "2i", 0.0278, 0.5082, 0.2592], ["O", "2i", 0.03, 0.8699, 0.2697], ["O", "2i", 0.1677, 0.5349, 0.9322], ["O", "2i", 0.1731, 0.8795, 0.941], ["O", "2i", 0.1866, 0.1894, 0.9531], ["O", "2i", 0.2203, 0.6062, 0.4447], ["O", "2i", 0.223, 0.9094, 0.4647], ["O", "2i", 0.2334, 0.2688, 0.4675], ["O", "2i", 0.3627, 0.9345, 0.1199], ["O", "2i", 0.3781, 0.2901, 0.1339], ["O", "2i", 0.3953, 0.5816, 0.1371], ["O", "2i", 0.4198, 0.0087, 0.6485], ["O", "2i", 0.4139, 0.314, 0.658], ["O", "2i", 0.4335, 0.6741, 0.6815]], "relaxed_in": "r²SCAN+U (U = 2.5 eV on Fe and 1.4 eV on Ti)", "starting_structure": "a calculated one from the Materials Project"}, "values": {"magnetic_order": "ferrimagnetic", "kind_of_order_is_decided_in_this_method": false, "net_moment_μB_per_formula_unit": 16.0, "magnetisation_T": 0.71, "site_moments_μB": {"Fe1": 3.41, "Fe2": 3.39, "Fe3": 3.42, "Fe4": -3.88, "Fe5": 3.92, "Fe6": 3.46, "Ti1": 0.06, "Ti2": 0.05, "Ti3": 0.06, "Ti4": 0.07, "O1": 0.04, "O2": 0.04, "O4": 0.11, "O5": 0.12, "O6": 0.04, "O9": 0.05, "O10": -0.06, "O11": 0.08, "O12": 0.08, "O13": 0.05, "O14": -0.04, "O15": 0.08}, "list_of_orders": [{"order": "the ground state's order (spins opposed in all of the Fe1–Fe4 pairs at 2.92 Å, none of the Fe2–Fe6 pairs at 2.97 Å, none of the Fe1–Fe3 pairs at 2.99 Å, all of the Fe3–Fe4 pairs at 3.38 Å, all of the Fe2–Fe4 pairs at 3.74 Å, all of the Fe4–Fe6 pairs at 3.80 Å and all of the Fe4–Fe5 pairs at 3.81 Å)", "energy_meV_per_magnetic_atom": -48}, {"order": "spins opposed in none of the Fe1–Fe4 pairs at 2.92 Å, none of the Fe2–Fe6 pairs at 2.97 Å, all of the Fe1–Fe3 pairs at 2.99 Å, all of the Fe3–Fe4 pairs at 3.38 Å, all of the Fe2–Fe4 pairs at 3.74 Å, all of the Fe4–Fe6 pairs at 3.80 Å and all of the Fe4–Fe5 pairs at 3.81 Å", "energy_meV_per_magnetic_atom": -47}, {"order": "spins opposed in all of the Fe1–Fe4 pairs at 2.92 Å, none of the Fe2–Fe6 pairs at 2.97 Å, all of the Fe1–Fe3 pairs at 2.99 Å, all of the Fe3–Fe4 pairs at 3.38 Å, all of the Fe2–Fe4 pairs at 3.74 Å, all of the Fe4–Fe6 pairs at 3.80 Å and all of the Fe4–Fe5 pairs at 3.81 Å", "energy_meV_per_magnetic_atom": -43}, {"order": "parallel spins", "energy_meV_per_magnetic_atom": 0}]}, "ground_state": {"method": "r²SCAN+U", "program": "dft", "energy_above_hull_meV_per_atom": 13}, "notes_on_the_results": {"notes": ["By their coarse meshes of k-points, the list's energies can be several meV off.", "The magnetic order is undecided, since the lowest states are too close to rank with confidence. One of them has a net moment of 8.0 μB per formula unit, and the values are for another. Spins are opposed in all of the Fe1–Fe4 pairs at 2.92 Å and in none of the Fe5–Fe6 pairs at 2.97 Å.", "This is the lowest state found from 48 collinear starts. The list's distances and energies, per Fe, are from rougher runs with fewer k-points, on the structure relaxed from parallel spins. With the two compared states relaxed and with the full k-points, this state lies 50 meV per Fe below parallel spins. The list leaves out further states, from −43 up.", "The electrons with a U may settle in several states, and this is the lowest that a search found in this cell."]}}